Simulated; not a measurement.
{"formula": "CoRu7", "space_group": "P-6m2", "property": "relaxed structure and formation energy", "method": {"name": "r²SCAN", "program": "dft", "known_error": "On magnetic metals in our tests, it missed measured formation enthalpies by 0.08 eV per atom and volumes by 2% on average. Its competing phases and elements may have used one too. Put on one zero, their energies agreed within 0.13 meV per atom in nine of ten, but about one magnetic run in fifty ended in another state."}, "notes": ["A learned potential took the relaxation's first steps, and DFT finished it. No distortion of lower symmetry was looked for, except any that an order of spins or orbitals brings, so the crystal may be unstable against one.", "The hull is built from a list of measured and predicted phases of these elements, in the same method. Most of those were relaxed by a learned potential and then loosely by DFT, which in a few left the potential's cell as it was.", "In our tests the cohesive energies of 22 transition metals missed by 0.4 eV per atom on average, and a compound carries its elements' errors in proportion.", "The states at the Fermi level are averaged over about 0.1 eV.", "A label such as Ru1 counts that element's sites, in the structure's order.", "The formation energy is relative to ferromagnetic fcc Co (lower in r²SCAN than its usual form) and hcp Ru.", "r²SCAN puts the magnetic metals Cr, Fe and Co too low in energy beside many of their compounds, so one that has been made can seem unstable, most of all where that element is among its competing phases. In our tests, the formation energies of CoSb, Co₂P, Zr₂Co, HfCo₂, FeGe, FeSi and Cr₃Si lay about 0.1 to 0.2 eV per atom above measured ones, but those of Pt's alloys with Cr or Fe (CrPt₃, FePt, FePt₃ and Fe₃Pt) lay about as far below.", "r²SCAN can give a metal moments that are too large, or that the real one lacks, and can choose the wrong order."], "caution": "Some of these results are doubtful; see the notes after them.", "structure": {"cell": {"a": 5.368, "c": 4.224}, "sites": [["Co", "1a", 0, 0, 0], ["Ru", "1d", "1/3", "2/3", 0.5], ["Ru", "3j", 0.5001, 0.4999, 0], ["Ru", "3k", 0.838, 0.162, 0.5]], "relaxed_in": "r²SCAN", "before_relaxation": {"source": "an ordered model of a disordered alloy, made by putting other elements into a structure from the Materials Project or the Crystallography Open Database and relaxing it with the learned potential PET-OMat", "space_group": "P-6m2", "cell": {"a": 5.397, "c": 4.242}, "sites": [["Co", "1a", 0, 0, 0], ["Ru", "1d", "1/3", "2/3", 0.5], ["Ru", "3j", 0.5004, 0.4996, 0], ["Ru", "3k", 0.8379, 0.1621, 0.5]]}}, "values": {"formation_energy_eV_per_atom": 0.077, "energy_above_hull_meV_per_atom": 77, "cohesive_energy_eV_per_atom": 6.02, "band_gap_eV": 0.0, "states_at_fermi_level_per_eV_per_atom": 0.98, "unenhanced_sommerfeld_coefficient_mJ_per_K2_per_mol_of_atoms": 2.3, "density_g_per_cm3": 12.07, "volume_Å3_per_atom": 13.18, "magnetic_order": "antiferromagnetic", "kind_of_order_is_decided_in_this_method": true, "net_moment_μB_per_formula_unit": 0.0, "dimensions_of_bonding": 3, "is_polar": false, "nearest_neighbours_Å": {"Co–Ru": 2.59, "Ru–Ru": 2.61}, "neighbours": {"Co": "12 Ru (6 at 2.59 and 6 at 2.68 Å) [anticuboctahedron]", "Ru1": "12 Ru (6 at 2.62 and 6 at 2.68 Å) [anticuboctahedron]", "Ru2": "10 Ru (2 at 2.62, 4 at 2.63 and 4 at 2.68 Å) and 2 Co at 2.68 Å [anticuboctahedron]", "Ru3": "2 Co at 2.59 Å and 10 Ru at 2.61 to 2.76 Å [anticuboctahedron]"}, "lowest_mixture_of_other_formulas": [{"formula": "Ru", "share_of_atoms": 0.875}, {"formula": "Co", "share_of_atoms": 0.125}], "energy_above_that_mixture_meV_per_atom": 77}, "notes_on_the_results": {"notes": ["Another structure of this formula, one built by analogy with a form of Fe₇Co, in space group Im-3m, lies 396 meV per atom above the crystal.", "A non-collinear magnetic order, of which none was calculated, is likely to be lower."]}, "run_times": {"relaxation_and_ground_state": ["The learned potential PET-OMat, first guess at the structure, which DFT may not use (8 atoms): 9 s on 4 vCPUs (AMD EPYC).", "r²SCAN single point, 6 runs: from 10 s (8 atoms, 150 k-points, spin-polarised) to 2.3 min (16 atoms, 432 k-points, spin-polarised) on 4 vCPUs, summing to 4.2 min.", "r²SCAN single point, 3 runs (16 atoms, spin-polarised, light settings): from 16 s (320 k-points) to 37 s (384 k-points) on 16 vCPUs (AMD EPYC), summing to 87 s.", "r²SCAN relaxation, 2 runs (8 atoms, spin-polarised): 17 s (441 k-points, 5 steps) and 1.9 min (972 k-points, 4 steps) on 4 vCPUs.", "r²SCAN relaxation (16 atoms, 180 k-points, spin-polarised, 4 steps): 22 s on 16 vCPUs (AMD EPYC).", "r²SCAN single point with band energies (16 atoms, 432 k-points, bands at 210 k-points, spin-polarised): 4.6 min on 4 vCPUs (Intel Xeon 6975P-C).", "Together these used 74 vCPU-minutes."]}}